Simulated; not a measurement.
{"formula": "CuFeRh4Se8", "space_group": "F-43m", "property": "relaxed structure and formation energy", "method": {"name": "r²SCAN", "program": "dft", "known_error": "On compounds other than oxides and halides in our tests, it missed measured formation enthalpies by 0.06 eV per atom and volumes by 1.6% on average. Its competing phases and elements may have used any of our builds. Put on one zero, their energies agreed within 0.13 meV per atom in nine of ten, but about one magnetic run in fifty ended in another state."}, "notes": ["A learned potential took the relaxation's first steps, and DFT finished it. No distortion of lower symmetry was looked for, except any that an order of spins or orbitals brings, so the crystal may be unstable against one.", "The hull is built from a list of measured and predicted phases of these elements, in the same method. Most of those were relaxed by a learned potential and then loosely by DFT, which in a few left the potential's cell as it was.", "In our tests the cohesive energies of 22 transition metals missed by 0.4 eV per atom on average, and a compound carries its elements' errors in proportion.", "A label such as Se1 counts that element's sites, in the structure's order.", "Our list of phases has no other structure of this formula, so none was compared.", "The relaxed crystal is itself among the listed phases, one from the Materials Project.", "Its gap is called direct or indirect in the zone of the magnetic cell, which is twice as large as the crystal's primitive cell and folds its bands.", "r²SCAN's large moments can open a gap in a chalcogenide or pnictide of Fe, Co or Ni that is really a metal, as FeSe is, though a real gap may also be over twice as wide.", "r²SCAN can choose the wrong magnetic order, or give one to a crystal that really has none."], "structure": {"cell": {"a": 10.351}, "sites": [["Cu", "4a", 0, 0, 0], ["Fe", "4c", 0.25, 0.25, 0.25], ["Rh", "16e", 0.6264, 0.6264, 0.6264], ["Se", "16e", 0.3837, 0.3837, 0.3837], ["Se", "16e", 0.8646, 0.8646, 0.8646]], "relaxed_in": "r²SCAN", "before_relaxation": {"source": "a calculated one from the Materials Project", "space_group": "F-43m", "cell": {"a": 10.409}, "sites": [["Cu", "4a", 0, 0, 0], ["Fe", "4c", 0.25, 0.25, 0.25], ["Rh", "16e", 0.6258, 0.6258, 0.6258], ["Se", "16e", 0.3831, 0.3831, 0.3831], ["Se", "16e", 0.8644, 0.8644, 0.8644]]}}, "values": {"formation_energy_eV_per_atom": -0.491, "energy_above_hull_meV_per_atom": 0, "cohesive_energy_eV_per_atom": 4.1, "band_gap_eV": 0.49, "gap_is_direct": true, "least_direct_gap_eV": 0.49, "density_g_per_cm3": 6.96, "volume_Å3_per_atom": 19.81, "magnetic_order": "antiferromagnetic", "kind_of_order_is_decided_in_this_method": true, "net_moment_μB_per_formula_unit": 0.0, "dimensions_of_bonding": 3, "is_polar": false, "nearest_neighbours_Å": {"Fe–Se": 2.4, "Cu–Se": 2.43, "Rh–Se": 2.47}, "neighbours": {"Cu": "4 Se at 2.43 Å [CuSe₄ tetrahedron]", "Fe": "4 Se at 2.40 Å [FeSe₄ tetrahedron]", "Rh": "6 Se (3 at 2.47 and 3 at 2.52 Å) [RhSe₆ octahedron, angles 85 to 95°]", "Se1": "1 Fe at 2.40 Å and 3 Rh at 2.52 Å", "Se2": "1 Cu at 2.43 Å and 3 Rh at 2.47 Å"}, "shortest_distances_of_other_pairs_Å": {"Rh–Rh": 3.62}, "lowest_mixture_of_other_formulas": [{"formula": "CuRh2Se4", "space_group": "Fd-3m", "share_of_atoms": 0.5, "formation_energy_eV_per_atom": -0.483, "structure_is_from": "the Materials Project"}, {"formula": "Rh2Se3", "space_group": "Pbcn", "share_of_atoms": 0.357, "formation_energy_eV_per_atom": -0.512, "structure_is_from": "the Materials Project"}, {"formula": "FeSe", "space_group": "P4/nmm", "share_of_atoms": 0.143, "formation_energy_eV_per_atom": -0.411, "structure_is_from": "the Materials Project"}], "energy_above_that_mixture_meV_per_atom": -8}, "notes_on_the_results": {"notes": ["Through its 4 Se, Cu shares corners with 12 Rh. Through its 4 Se, Fe shares corners with 12 Rh. Through its 6 Se, Rh shares edges with 6 Rh, and corners with 3 Cu and 3 Fe.", "The formation energy is relative to fcc Cu, ferromagnetic bcc Fe, fcc Rh and trigonal Se."]}, "run_times": {"relaxation_and_ground_state": ["The learned potential PET-OMat, first guess at the structure, which DFT may not use (14 atoms): 8 s on 4 vCPUs (AMD EPYC).", "r²SCAN single point, 6 runs: from 10 s (14 atoms, 4×4×4 k-mesh, light settings) to 46 s (28 atoms, 32 k-points, spin-polarised, light settings) on 4 vCPUs (AMD EPYC), summing to 2.4 min.", "r²SCAN single point, 2 runs (28 atoms, spin-polarised): 17 s (32 k-points, light settings) and 38 s (108 k-points) on 16 vCPUs (AMD EPYC).", "r²SCAN relaxation, 2 runs (spin-polarised): 14 s (14 atoms, 4×4×4 k-mesh, 5 steps) and 22 s (28 atoms, 32 k-points, 4 steps) on 16 vCPUs (AMD EPYC).", "r²SCAN single point with band energies, 2 runs (28 atoms, 108 k-points, spin-polarised): 77 s (bands at 47 k-points) and 82 s (bands at 30 k-points) on 16 vCPUs (AMD EPYC).", "Together these used 77 vCPU-minutes."]}}